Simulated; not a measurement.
{"formula": "Ca4SnSe5", "space_group": "C2/m", "property": "electric field gradients and quadrupole couplings", "method": {"name": "r²SCAN+rVV10", "program": "dft", "known_error": "In our tests on 74 crystals, 83 quadrupole couplings of various elements lay typically 10% from the measured ones, and within 25% four times in five, though small ones can be far off."}, "notes": ["The gradients are for atoms at rest. Vzz is the tensor's principal value of largest size. A coupling is the size of eQVzz/h, for the isotope's tabulated quadrupole moment Q (Stone, IAEA, INDC(NDS)-0833, 2021). A site's number counts its element's sites in the structure's order.", "Spin–orbit coupling is left out, which can move the gradients at and beside Sn. In our tests it moved some heavy elements' by next to nothing, and Bi's in Bi₂Se₃ by over half.", "The remaining notes are on the crystal's structure and ground state.", "The gap in r²SCAN+rVV10 is typically 20 to 30% too narrow, by our tests."], "values": {"sites": {"Ca1": {"Vzz_1e21_V_per_m2": 0.146, "asymmetry": 0.32, "Vzz_axis": "at 69° to its shortest bond (to Se)", "isotope": "43Ca", "quadrupole_coupling_size_MHz": 0.144, "highest_NQR_line_MHz": 0.03}, "Ca2": {"Vzz_1e21_V_per_m2": 0.136, "asymmetry": 0.4, "Vzz_axis": "at 35° to its shortest bond (to Se)", "isotope": "43Ca", "quadrupole_coupling_size_MHz": 0.134, "highest_NQR_line_MHz": 0.028}, "Sn": {"Vzz_1e21_V_per_m2": 0.5, "asymmetry": 0.49}, "Se1": {"Vzz_1e21_V_per_m2": 0.194, "asymmetry": 0.19}, "Se2": {"Vzz_1e21_V_per_m2": 6.96, "asymmetry": 0.06}, "Se3": {"Vzz_1e21_V_per_m2": -6.99, "asymmetry": 0.36}}}, "structure": {"cell": {"a": 13.953, "b": 4.191, "c": 10.306, "beta": 119.58}, "sites": [["Ca", "4i", 0.202, 0, 0.798], ["Ca", "4i", 0.4024, 0, 0.6022], ["Sn", "2a", 0, 0, 0], ["Se", "2c", 0, 0, 0.5], ["Se", "4i", 0.2011, 0, 0.3041], ["Se", "4i", 0.3966, 0, 0.1022]], "relaxed_in": "r²SCAN+rVV10", "starting_structure": "a calculated one from the Alexandria database"}, "ground_state": {"method": "r²SCAN+rVV10", "program": "dft", "energy_above_hull_meV_per_atom": 30, "magnetic_order": "none"}, "run_times": {"this_property": ["r²SCAN+rVV10 single point with electric field gradients (10 atoms, 144 k-points): 22 s on 4 vCPUs (AMD EPYC)."]}}